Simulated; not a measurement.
{"formula": "HgZn3Te4", "space_group": "Pmn2_1", "property": "point defect", "of": {"defect": "Pm on Hg's site"}, "method": {"name": "r²SCAN+rVV10 supercell at one k-point, searched from several starting structures in PBEsol, corrected for its size, and set against HSE06's band edges, with the 4f electrons of Pm held in the core, as many as Pm³⁺ has", "program": "VASP 6.6.1, with our DFT code for the band edges and the permittivity, and pydefect 0.10.1 for the correction", "known_error": "This sort of defect wasn't checked systematically, but donors' levels deeper than 0.1 eV were 0.4 eV from measured ones on average, and anion vacancies' 0.6 eV; any level at which the 4f shell of Pm gains or loses an electron is missing, and so is any charge that needs one; formation energies were 0.5 eV off for Schottky and Frenkel pairs, nearly all in halides, and a like calculation of neutral oxygen vacancies was 0.8 eV off."}, "notes": ["Charges from +1 to −1 were calculated, in a supercell of 48 atoms whose images lie 10.4 Å apart. There, at one mean-value k-point, away from Γ, VASP relaxed eleven defect structures with PBEsol, and then, with r²SCAN+rVV10, the best at each charge that the defect held. A relaxation stops, often at its first step in the second functional, once it is predicted to gain under 4 meV more in the first or 8 meV in the second, and that gain is counted. One that runs out of steps may have up to 50 meV left. The size correction (after Kumagai and Oba) uses a static permittivity of 11.6 to 12.3 by axis.", "Only the nearest neighbours are listed, so longer bonds may be left out.", "The remaining notes are on the crystal's structure and ground state.", "Without spin–orbit coupling, a narrow gap in r²SCAN+rVV10 of a compound of Sb, Te, Hg or Tl can be too wide as well as too narrow.", "With spin–orbit coupling a gap in r²SCAN+rVV10 is usually too narrow, so it needn't be nearer the real one than the gap without."], "caution": "Some of these results are doubtful; see the notes after them.", "structure": {"cell": {"a": 8.719, "b": 7.549, "c": 7.193}, "sites": [["Hg", "2a", 0, 0.1658, 0], ["Zn", "2a", 0, 0.8273, 0.4953], ["Zn", "4b", 0.2496, 0.335, 0.4935], ["Te", "2a", 0, 0.1617, 0.3906], ["Te", "2a", 0, 0.8155, 0.8617], ["Te", "4b", 0.2388, 0.6594, 0.3604]], "relaxed_in": "r²SCAN+rVV10", "starting_structure": "a calculated one from the Alexandria database"}, "values": {"stable_charges": null, "transition_levels": null, "formation_energy_with_fermi_level_at_valence_band_top_eV": null, "formation_energy_with_fermi_level_in_mid_gap_eV": null}, "ground_state": {"method": "r²SCAN+rVV10", "program": "our DFT code", "energy_above_hull_meV_per_atom": 9, "magnetic_order": "none"}, "notes_on_the_results": {"notes": ["The band edges are HSE06's, by our DFT code, 1.6 eV apart. Aligned by the mean electrostatic potential, HSE06's valence-band top lies 0.24 eV below r²SCAN+rVV10's, and its conduction-band bottom 0.23 eV above r²SCAN+rVV10's, whose gap is 1.18 eV with the supercell's settings. These values leave out spin–orbit coupling, which narrows the ground state's gap by 0.25 eV. Unless it is said below, a deep level stays put while those edges move, so its depth changes by that edge's shift.", "The defect's levels aren't settled, since at a charge of −1 the whole cell rearranged. Started from the same rearrangement, the perfect supercell gains nothing that matters in PBEsol, so the rearrangement is the defect's own, and reaches too far for this cell.", "The study goes on without counting those runs of the defect, so none of the numbers below is settled. That leaves no calculated state at a charge of −1, though one there may be stable. It may lie far lower, so any formation energy below may be far too high, and any charge beyond those that were calculated is a guess. As the Fermi level rises through the gap, the defect's charge goes from +1 to 0. (+1/0) lies 1.55 eV above the valence-band top and 0.09 eV below the conduction-band bottom: its electron traps itself on a single Hg (one with 4 Te neighbours), though it is at the point of spreading. That comes from the closed shell's own orbital, counted from the band edge, which avoids the self-interaction that spreads such a carrier. This level moves with that edge, so HSE06's shift is no part of its depth. In our tests an electron that spreads this far over its neighbours came out up to 1 eV deeper than in HSE06, where that charge often wasn't stable.", "At a charge of +1, it has 5 Te at 2.96 to 3.51 Å, where Hg had 4 Te at 2.82 Å, and lies 0.7 Å off the site. At a charge of 0 the defect has the trapped electron. 34% of its orbital is on one Hg, with 35% in all on four Te and 10% on one Pm, up to 6.2 Å away. The Hg's 4 bonds to Te, of 2.80 to 2.95 Å, lengthen by between 0.05 and 0.14 Å. The Hg moves 0.25 Å relative to those neighbours.", "Formation energy, not settled: 1.80 eV with the Fermi level in mid-gap (0.98 eV at the valence-band top and 2.53 eV at the conduction-band bottom), under the conditions of growth that favour the defect most, with chemical potentials, counted from the elements at 0 K, of −3.85 eV for Pm and 0.00 eV for Hg, in equilibrium with elemental Hg, solid HgTe from the Materials Project and solid Pm₂Te₃ (structure by analogy). These energies put the crystal 9 meV per atom above its competing phases of other formulas, which is within the functional's error, so it is taken as level with them, which narrows the chemical potentials' range or fixes them.", "At a charge of −1 at least one starting structure didn't settle, or rearranged the whole cell, and is left out. The 4f electrons of Pm are held in the core, so any band edge, level or trapping that they would bring is left out.", "These further numbers aren't settled. A state at a charge of −1 isn't counted, since the whole cell rearranged. If it is counted, then by r²SCAN+rVV10's own states, at +1 and −1, without the trapped one, (+1/−1) lies 0.38 eV below the conduction-band bottom. The distortion that traps the electron costs 0.34 eV, so that its light would peak at 1.22 eV."]}, "run_times": {"this_property": ["Our DFT code, r²SCAN single point, 2 runs (16 atoms): 12 s (24 k-points) and 52 s (96 k-points) on 4 vCPUs.", "Our DFT code, r²SCAN single point with band energies (16 atoms, 24 k-points, bands at 54 k-points): 18 s on 16 vCPUs (AMD EPYC).", "Our DFT code, r²SCAN single point with band energies, 2 runs (16 atoms): 21 s (54 k-points, bands at 4 k-points) and 34 s (24 k-points, bands at 9 k-points) on 4 vCPUs.", "Our DFT code, HSE06 single point with band energies (16 atoms, 36 k-points, bands at 2 k-points): 2.8 min on 32 vCPUs (AMD EPYC).", "Our DFT code, r²SCAN DFPT Γ-point phonons, permittivity and Born charges with their ground state (16 atoms, 48 k-points, 180-point k-mesh for the density and further k-points of its own for the field's response): 13 min on 16 vCPUs (Intel Xeon).", "pydefect, finite-size charge corrections, 16 runs: 2 to 3 s each on 4 vCPUs (AMD EPYC), summing to 40 s.", "Its runs, timed or not, include those on the perfect crystal, and any on an element, but not those behind its hull of competing phases."]}}